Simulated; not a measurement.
{"formula": "HgAlIO6", "space_group": "P-31c", "property": "refractive index and optical absorption", "method": {"name": "r²SCAN by independent particles, moved to HSE06's gap, without excitons, local fields, phonons or spin–orbit coupling", "program": "dft", "known_error": "In our tests on 54 crystals with direct gaps over 1.2 eV, it missed the refractive index measured below the gap by 3% on average, while Abbe numbers were about a quarter too high, and absorption near the edge was often only half the measured."}, "notes": ["If p, d or f levels of Hg and I form a band edge, spin–orbit coupling mixes them, which can brighten a weak or forbidden transition, though not one that parity forbids, and can shrink the spread between polarisations.", "The onsets share the error of HSE06's gap. In our tests on 150 semiconductors to which it gave 1 to 4 eV, HSE06 missed the measured gap by 0.3 eV on average, and was up to about 1 eV too narrow in ionic ones.", "The remaining notes are on the crystal's structure and ground state.", "The gap in r²SCAN is typically 20 to 30% too narrow, by our tests."], "caution": "Some of these results are doubtful; see the notes after them.", "values": {"refractive_index_at_long_wavelengths": 1.98, "electronic_permittivity": 3.94, "refractive_index_at_589_nm": 2.04, "birefringence_at_long_wavelengths": 0.004, "birefringence_at_589_nm": 0.003, "abbe_number": null, "onset_of_direct_absorption_at_1_per_μm_eV": 3.53, "onset_above_band_gap_eV": 0.96, "onset_of_direct_absorption_at_10_per_μm_eV": 4.26, "direct_absorption_at_589_nm_per_μm": 0, "efficiency_of_an_ideal_solar_cell_0.5_μm_thick_by_direct_absorption_percent": 0.9}, "structure": {"cell": {"a": 5.034, "c": 9.968}, "sites": [["Hg", "2b", 0, 0, 0], ["Al", "2c", "1/3", "2/3", 0.25], ["I", "2d", "2/3", "1/3", 0.25], ["O", "12i", 0.0031, 0.377, 0.6453]], "relaxed_in": "r²SCAN", "starting_structure": "a guess, made by putting other elements into another crystal's structure, and relaxing or resizing it with learned potentials"}, "ground_state": {"method": "r²SCAN", "program": "dft", "energy_above_hull_meV_per_atom": 0, "magnetic_order": "none"}, "notes_on_the_results": {"notes": ["Every transition is moved up by 1.07 eV, which makes the least direct gap 2.65 eV, as in HSE06. The band gap in HSE06 is 2.57 eV, and without phonons nothing is absorbed between the two.", "The transition across r²SCAN's least direct gap, at Γ, is forbidden or nearly so: its Kane energy 2|p|²/m is under 0.01 eV. The first transition at that point whose mean Kane energy is 1 eV or more lies 0.99 eV higher.", "Direct absorption that is under 1 per μm, but can still matter in a thick piece, begins at the least direct gap of 2.65 eV.", "Some polarisation reaches 1 per μm at 3.46 eV, and at 3.65 eV all of them do, a spread of 0.19 eV. By axis, it is first reached at 3.65 eV across c and 3.46 eV along c.", "Up to 10 eV, the mean ε₂, smoothed by 0.1 eV, has peaks of 2.9 at 5.9 eV, 3.1 at 9.1 eV and 3.2 at 9.6 eV.", "The mean index rises by 0.0452 from 656 to 486 nm, for an Abbe number of 23.0, which doesn't count, since the crystal absorbs at or near those wavelengths.", "Sunlight (AM1.5G) offers 5.4 mA/cm² above the band gap of 2.57 eV, of which a film 500 nm thick on a mirror, with no reflection at its front, absorbs 0.4 by direct transitions. With only the radiative loss of a perfect absorber with that gap, a film's efficiency would be 0.9%.", "Spin–orbit coupling, which is left out, narrows the least direct gap by 0.06 eV, and may move the onsets by as much."]}, "run_times": {"this_property": ["HSE06 single point with band energies (18 atoms, 48 k-points, bands at 4 k-points): 18 s on 16 vCPUs (AMD EPYC).", "r²SCAN single point with independent-particle optics (18 atoms, 75 k-points, 126 bands, k·p interpolation between the k-points): 1.7 min on 4 vCPUs (Intel Xeon).", "r²SCAN single point with independent-particle optics (18 atoms, 75 k-points, 1 k-point for the optics, 26 empty bands): 25 s on 4 vCPUs (Intel Xeon).", "Together these used 13 vCPU-minutes."]}}